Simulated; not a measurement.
{"title": "Diffusion of Ge through Ru₂Al₃, by Al vacancies", "series": ["Ge in intermetallic compounds, on a host atom's site", "Guests in Ru₂Al₃, on the Al site"], "method": "Plane-wave PAW DFT in our DFT code, in a neutral periodic cell of the ideal crystal, of fixed size, at 0 K, with no zero-point energy or spin–orbit coupling. The learned potential PET-MAD-S 1.6 proposed starting structures, and gives none of the values. r²SCAN relaxed them with quicker settings: a 2×2×2 k-mesh, a smearing of 0.2 eV, coarser grids, larger cores for a host's late metals, and plane waves that fade out around 390 eV. r²SCAN's energies are single points at those structures, on a 5×5×5 mesh (interpolated from a coarser one) with that cutoff at 450 eV and a search for lower electronic and magnetic states, and are extrapolated from a smearing of 0.1 eV to none. PBEsol, RPBE and optB86b-vdW gave single points on the coarse mesh, with spin only where r²SCAN has moments and with those structures stretched to each one's own lattice, and take r²SCAN's correction for the mesh.", "search": "The potential found 27 forms and tried 93 paths between them. r²SCAN then made 27 relaxations, screened the saddles that could matter by single points, and made 3 climbing-image elastic bands, from bent starts. No saddle's vibrations were calculated. The search allows one vacancy, within 5.0 Å of the guest, and at most one host atom on a wrong site, so it leaves out clusters of vacancies. This is diffusion through the perfect lattice, while in a real film grain boundaries are often much faster.", "definitions": "The migration barrier is the highest saddle of the lowest path found on which the guest can travel without end, over the defect's lowest form. The pair has to travel as a whole, so the vacancy must also get round the guest, or leave it and come back. A binding energy is positive where the two attract. The activation energies are the highest saddle over the lone guest on its site, with and without the cost of making the vacancy, and hold at low temperature while few guests are paired. But where a vacancy costs less than the binding energy, most guests on these sites are paired in equilibrium, so the one with equilibrium vacancies counts from the pair, and equals the migration barrier. Clusters aren't allowed for. A guest that prefers another sort of site has to pay that difference too. A removed host atom goes to a reservoir at either of two limits. Each is where the host meets that pure element (hexagonal close-packed Ru; face-centred cubic Al) or, if that comes first, where the other element's vacancies cost nothing. Each method has its own limits, which are named as in r²SCAN. These are outer bounds, which ignore antisites, the host's other compounds and any that the guest would form. A relaxation volume is by how much the defect would swell the crystal at a fixed shape (which the bulk modulus also assumes), and directions are on the conventional cell's three axes.", "known_errors": "Against measurements, the main method's activation energies with equilibrium vacancies, taken at a pure element's chemical potential or midway between the two and not at these records' narrower limits, were 51% off on average (2.25 eV, and at worst 101% too high, for Mo in MoSi₂) for 10 cases in TiC, ZrC, NbC, NiAl, MoSi₂, TiSi₂, CoSi₂ and TiN, and 9 were too high. That misses our mark for the values. The other functionals erred alike. The cell's size and the search's limits explain a part. The rest, which wasn't tested, is probably that real samples are off stoichiometry, and diffuse by clusters of defects or along boundaries. So diffusion in a real film may be many decades faster. The barrier wasn't checked apart from the other terms. In tests, a final mesh 1.6 times as dense moved 9 barriers by 0.01 eV on average (0.4% of their size, and 0.03 eV at most), and 21 vacancies' formation energies by 0.03 eV on average (1.4% of their size, and 0.13 eV at most). Cells of twice the size moved 14 barriers by 0.09 eV on average (3.0% of their size, and 0.39 eV at most), and 12 vacancies' formation energies by 0.07 eV on average (2.3% of their size, and 0.29 eV at most). VASP in our DFT code's place moved 7 barriers by 0.01 eV on average (0.3% of their size, and 0.02 eV at most), and 4 vacancies' formation energies by 0.01 eV on average (0.3% of their size, and 0.02 eV at most). The search can miss a lower path or form. Of 53 routes that a test searched again, twice as hard and with other potentials, 4 ended with a saddle or a resting form over 0.1 eV lower, and 2 with one that much higher, by up to 23% of the barrier. Binding energies are less sure in proportion. The denser mesh moved 7 of them by 0.03 eV on average (9% of their size, and 0.06 eV at most), and the larger cells moved 10 by 0.04 eV (10%, and 0.14 eV at most).", "doubts": ["Some of these results are doubtful; see the notes after them."], "host": {"name": "Ru₂Al₃", "structure": "Os₂Al₃ type", "space_group": "I4/mmm (139)", "r²SCAN lattice constants, Å": [3.077, 3.077, 14.287], "r²SCAN bulk modulus, GPa": 194, "supercell": "125 sites, at least 13.01 Å from their images", "formation energy, eV per atom": {"r²SCAN": -0.77, "PBEsol": -0.67, "RPBE": -0.67, "optB86b-vdW": -0.67}, "r²SCAN mean Bader charges, e": {"Ru": -2.96, "Al": 1.98}, "r²SCAN chemical potentials, in eV from the pure elements'": {"Ru-rich": {"Ru": 0.0, "Al": -1.28}, "Al-rich": {"Ru": -1.91, "Al": 0.0}}}, "values": {"migration barrier, eV": {"r²SCAN": 1.05, "PBEsol": 0.92, "RPBE": 0.87, "optB86b-vdW": 0.89}, "vacancy's formation energy, eV": {"against pure Al": {"r²SCAN": 3.28, "PBEsol": 3.15, "RPBE": 2.89, "optB86b-vdW": 2.98}, "Ru-rich": {"r²SCAN": 2.0, "PBEsol": 2.03, "RPBE": 1.77, "optB86b-vdW": 1.87}, "Al-rich": {"r²SCAN": 3.28, "PBEsol": 3.15, "RPBE": 2.89, "optB86b-vdW": 2.98}}, "activation energy with equilibrium vacancies, eV": {"Ru-rich": {"r²SCAN": 2.85, "PBEsol": 2.8, "RPBE": 2.5, "optB86b-vdW": 2.61}, "Al-rich": {"r²SCAN": 4.12, "PBEsol": 3.92, "RPBE": 3.62, "optB86b-vdW": 3.72}}, "binding energy of the lowest pair, eV": {"r²SCAN": 0.2, "PBEsol": 0.15, "RPBE": 0.14, "optB86b-vdW": 0.15}, "activation energy at a fixed concentration of vacancies, eV": {"r²SCAN": 0.85, "PBEsol": 0.77, "RPBE": 0.73, "optB86b-vdW": 0.74}, "the path's highest hop that moves the guest": {"in which": "the guest moves 2.34 Å", "its top over the lowest pair, eV": {"r²SCAN": 0.98, "PBEsol": 0.92, "RPBE": 0.81, "optB86b-vdW": 0.85}}, "directions": "That barrier is for travel within the (0 0 1) plane or any equivalent. A vacancy that goes further than 5.0 Å from the guest wasn't tried, and might open more directions at that barrier.", "migration barrier in all three dimensions (an upper bound), eV": {"r²SCAN": 3.52, "PBEsol": 3.42, "RPBE": 3.08, "optB86b-vdW": 3.22}, "agreement": "r²SCAN, PBEsol, RPBE and optB86b-vdW put the migration barrier from 0.87 to 1.05 eV, a spread of 17% of r²SCAN's value."}, "rates": {"about": "Each is log₁₀ of a rate in s⁻¹, as ν exp(−E/kT) with that functional's energy. ν is 5.4 THz, the frequency in a sine-shaped well of the limiting hop's r²SCAN height, length and mass. That leaves out the entropy and the number of equivalent hops, which can add two or more decades, and an error of 0.1 eV is 0.75 decades at 400 °C.", "one pair's passages over the highest saddle": {"100 °C": {"r²SCAN": -1.4, "PBEsol": 0.3, "RPBE": 1.0, "optB86b-vdW": 0.7}, "400 °C": {"r²SCAN": 4.9, "PBEsol": 5.9, "RPBE": 6.2, "optB86b-vdW": 6.1}, "800 °C": {"r²SCAN": 7.8, "PBEsol": 8.4, "RPBE": 8.6, "optB86b-vdW": 8.6}}}, "the lowest form, in r²SCAN": {"form": "The guest is on a site of Al, 0.07 Å from its centre. Empty site: Al (2.7 Å from the guest).", "guest's nearest atoms' distances, Å": {"Ru": [2.56, 2.56, 2.56, 2.56, 2.67, 2.67, 2.67, 2.68], "Al": [2.87, 3.13, 3.13, 3.13, 3.13]}, "guest's Bader charge, e": 0.11, "guest's Bader volume, Å³": 13.7, "guest's moment, μB": 0.0, "relaxation volume, Å³": -6.5, "atoms around the guest (x y z from it, Å)": "Ru 1.50 1.51 1.42; Ru -1.51 1.51 1.42; Ru 1.51 -1.51 1.42; Ru -1.51 -1.51 1.42; Ru 1.53 -1.53 -1.58; Ru -1.53 -1.53 -1.58; Ru 1.53 1.53 -1.58; Ru -1.53 1.53 -1.58; Al 0.00 0.00 -2.87; Al 0.00 -3.13 -0.08; Al 3.13 0.00 -0.08; Al -3.13 0.00 -0.08; Al 0.00 3.13 -0.08"}, "the highest saddle, in r²SCAN": {"on a hop in which": "an atom of Al moves 2.47 Å", "that atom's nearest atoms' distances, Å": {"Ru": [2.43, 2.45, 3.04, 3.06, 3.08, 3.09], "Al": [2.57, 2.58, 2.61], "Ge": [2.57]}, "guest's nearest atoms' distances, Å": {"Ru": [2.48, 2.5, 2.51, 2.56, 2.7], "Al": [2.57, 2.66, 2.68, 2.77, 2.86, 3.0, 3.1, 3.14]}, "guest's Bader charge, e": -0.34, "guest's Bader volume, Å³": 15.3, "guest's moment, μB": 0.0, "relaxation volume, Å³": -5.8, "atoms around the guest (x y z from it, Å)": "Ru 1.51 1.49 1.28; Ru -1.58 -1.51 1.22; Ru 1.51 -1.56 1.27; Ru -1.52 1.50 1.42; Al -2.35 0.74 -0.76; Al 1.54 1.53 -1.55; Al 1.52 -1.59 -1.54; Ru -0.07 -0.01 -2.69; Al -1.61 -1.64 -1.55; Al 0.00 -0.06 2.85; Al -0.10 2.99 -0.01; Al 3.10 -0.04 0.04; Al -0.03 -3.14 0.04"}, "path": {"about": "Energies here are r²SCAN's with the quicker settings, over form A, which is the lowest with the final ones. These hops can be repeated without end, and each round advances the guest by 1.54 Å along [0 1 0] on average.", "forms": {"A": {"energy, eV": 0.0, "form": "The guest is on a site of Al, 0.07 Å from its centre. Empty site: Al (2.7 Å from the guest)."}, "B": {"energy, eV": 0.03, "form": "The guest is on a site of Al, 0.06 Å from its centre. Empty site: Al (3.0 Å from the guest)."}, "C": {"energy, eV": 0.09, "form": "The guest is on a site of Al, 0.18 Å from its centre. Empty site: Al (2.5 Å from the guest)."}}, "hops": [{"from": "B", "to": "C", "in which": "an atom of Al moves 2.47 Å", "top, eV": 1.04}, {"from": "C", "to": "C", "in which": "the guest moves 2.34 Å", "top, eV": 1.0}, {"from": "C", "to": "B", "in which": "an atom of Al moves 2.47 Å", "top, eV": 1.04}]}, "notes_on_the_results": {"doubts": ["A host atom's hop limits the path, and atoms can take wrong sites well under its top. Cycles with two host atoms on wrong sites weren't tried, so the barrier is an upper bound."]}, "run_times": ["r²SCAN relaxation of the perfect supercell, in our DFT code (125 atoms): 48 s on 16 vCPUs (AMD EPYC).", "r²SCAN single points at the full cutoff, on the fine mesh with a search for lower electronic states, and on the coarse mesh, in our DFT code, 8 runs (124 to 125 atoms): 29 to 38 s each on one H100.", "single points in PBEsol, RPBE, optB86b-vdW, in our DFT code, 4 runs (124 to 125 atoms): 12 to 32 s each on one H100.", "relaxations of a reference crystal or molecule in each functional, in our DFT code, 8 runs (1 to 8 atoms): 5 to 53 s each on 8 vCPUs (AMD EPYC).", "a search for forms and paths with the learned potential PET-MAD-S 1.6, which only proposes structures (124 atoms): 1,165 s on 8 vCPUs (Intel Xeon).", "a stretch of the search for the lowest path, which is many r²SCAN relaxations and elastic bands, in our DFT code (124 atoms): 125 s on one H100.", "a search for single sites' forms with the learned potential PET-MAD-S 1.6, which only proposes structures, 2 runs (124 to 125 atoms): 188 to 643 s each on 4 vCPUs (AMD EPYC).", "r²SCAN relaxations of one site, in our DFT code, 2 runs (124 to 125 atoms): 104 to 258 s each on 8 vCPUs (AMD EPYC, AMD EPYC 9755)."]}